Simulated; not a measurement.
{"formula": "Li2BiIO6", "space_group": "R-3", "property": "spin–orbit splittings at the band edges", "method": {"name": "r²SCAN with spin–orbit coupling", "program": "dft", "known_error": "In our tests on 11 semiconductors with no atom heavier than tellurium, r²SCAN's split-off energies were typically 5% under the measured ones (in Carrier and Wei, arXiv:cond-mat/0403409), while its gaps are usually too narrow, and its spin splittings have had only one test against measurement (Sakano et al., arXiv:1205.3005)."}, "notes": ["The bands, and so the gap, were made self-consistent with spin–orbit coupling, with no atom moved.", "The crystal has an inversion, which with time reversal keeps every level twofold, so no band's spins are split.", "Coordinates of k are in the reciprocal axes of the conventional cell.", "The remaining notes are on the crystal's structure and ground state.", "With spin–orbit coupling a gap in r²SCAN is usually too narrow, so it needn't be nearer the real one than the gap without."], "structure": {"cell": {"a": 5.187, "c": 15.623}, "sites": [["Li", "6c", 0, 0, 0.1965], ["Bi", "3a", 0, 0, 0], ["I", "3b", 0, 0, 0.5], ["O", "18f", 0.0105, 0.3056, 0.5679]], "relaxed_in": "r²SCAN", "starting_structure": "a calculated one from the Alexandria database"}, "values": {"r²SCAN_gap_without_the_coupling_eV": 2.43, "r²SCAN_gap_with_the_coupling_eV": 2.24, "valence_top_at": "zone-boundary point k = (0, 0.5, 1)", "conduction_bottom_at": "zone-boundary point k = (0.5, 0, 0.5)", "valence_spin_splitting_meV": 0, "valence_spin_splitting_coefficient_α_eV_Å": 0, "conduction_spin_splitting_meV": 0, "conduction_spin_splitting_coefficient_α_eV_Å": 0}, "ground_state": {"method": "r²SCAN", "program": "dft", "energy_above_hull_meV_per_atom": 13, "magnetic_order": "none"}, "notes_on_the_results": {"notes": ["Without the coupling, neither edge is a threefold level that lies clear of the other bands, so no split-off energy is given.", "The remaining notes are on the crystal's structure and ground state.", "Without spin–orbit coupling, a wide gap in r²SCAN of an oxide of Bi is typically within about 10% of the measured edge of absorption."]}, "run_times": {"this_property": ["r²SCAN+SOC single point with band energies (10 atoms, 81 k-points, with a search for the band edges over many further k-points): 9 s on 16 vCPUs (Intel Xeon)."]}}